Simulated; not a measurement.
{"formula": "Hf2Pd", "space_group": "I4/mmm", "property": "optical response and colour of a metal", "method": {"name": "r²SCAN", "program": "dft", "known_error": "In our tests on 21 metals, its reflectance near 633 nm missed the measured one by 4 percentage points in the median, but by 19 to 28 in copper, TiN and AuAl₂, and in an earlier test by 38 in VN."}, "notes": ["The spectrum is that of independent particles, without local fields or spin–orbit coupling. The free electrons' damping isn't calculated, but taken as 0.1 eV. The transitions between bands are smeared by 0.1 eV, and their lifetimes, which would smooth peaks and dips, are left out.", "A reflectance is a flat surface's at normal incidence, and the colour is that of its mirror reflection in daylight. They and ε are means over polarisations. The film is free-standing and has that mean ε, and the sunlight is AM1.5G. The sphere is far smaller than the wavelength, and a value for a range is a mean over photon energy. The dip is the lowest clear local minimum from 390 to 750 nm, and its place is only rough.", "The lowest plasmon is taken as the first energy at which ε₁ rises through zero with an ε₂ under 2, or under 5 if that zero is sharp. The strongest peak of energy loss can lie far higher. Over 8 eV ε₁ often grazes zero, so the plasmon can be many eV wide, and another zero could have counted. Its energy hasn't been tested against measurement."], "structure": {"cell": {"a": 3.267, "c": 10.831}, "sites": [["Hf", "4e", 0, 0, 0.3419], ["Pd", "2a", 0, 0, 0]], "relaxed_in": "r²SCAN", "starting_structure": "a measured one from the Crystallography Open Database"}, "values": {"unscreened_plasma_energy_of_free_electrons_eV": 4.75, "least_unscreened_plasma_energy_over_polarisations_eV": 4.59, "polarisation_of_plasmon_and_onset": "none, as they are those of the mean ε", "lowest_plasmon_eV": 13.34, "interband_onset_eV": null, "reflectance_percent": {"450 nm": 54, "550 nm": 55, "633 nm": 63, "650 nm": 62}, "permittivity_at_633_nm": {"ε1": -4.1, "ε2": 31}, "dip_in_reflectance": {"wavelength_nm": 420, "reflectance_percent": 52}, "interband_ε2": {"0.5 eV": 29, "0.75 eV": 31, "1 eV": 25, "1.25 eV": 26, "1.5 eV": 23, "2 eV": 28, "3 eV": 16, "5 eV": 12}, "plasmonic_quality_−ε1/ε2_at_633_nm": 0.13, "colour_CIELAB": {"L*": 80, "a*": 3, "b*": 3, "C*": 5}, "sunlight_absorbed_by_an_opaque_piece_percent": 42, "daylight_through_a_10_nm_film_percent": 20, "width_of_hyperbolic_range_eV": 0.0, "absorption_of_a_small_sphere_in_water_um2_per_um3": {"400 to 700 nm": 14, "700 to 1350 nm": 4.8}, "mean_interband_ε2_from_800_to_2500_nm": 27}, "ground_state": {"method": "r²SCAN", "program": "dft", "energy_above_hull_meV_per_atom": 0, "magnetic_order": "none"}, "notes_on_the_results": {"notes": ["The free electrons' plasma energy is 4.75 eV (4.8 across c and 4.6 along c). The mean ε₁ first rises through zero at 0.97 eV, but with an ε₂ of 27 that is too damped to count as a plasmon. The lowest zero that is sharp, or has little loss, is the plasmon at 13.34 eV.", "Up to 8 eV, the mean ε₂ of the transitions between bands has local peaks of 33 at 1.8 eV and 12 at 5.1 eV. It is already over 1 at 0.3 eV, the lowest energy that is looked at, so no onset is given. A clear window, in which it stays under 1 just above the plasmon, is looked for only where the plasmon lies under 5 eV.", "At 633 nm, depending on the polarisation, it reflects 64% across c and 60% along c, a contrast of 3 points by the unrounded values.", "Between 0.5 and 5 eV, a small sphere of it in water absorbs with its most prominent peak at 4.07 eV, where its cross-section for each volume is 57 μm² per μm³ and ε is −1.6 + 6.5i for the polarisation that absorbs most. The sphere's plasmon needs ε₁ near −3.5 and a small ε₂.", "From 0.87 eV to 1.65 eV, ε₁ is negative for one polarisation and positive for another, and that is the widest of several such stretches. But to count as hyperbolic it has to be larger in size than ε₂ in both, and no such range is 0.05 eV wide. Within that stretch it comes nearest at 1.05 eV, where ε is 8.7 + 27i across c and −9.6 + 30i along c."]}, "run_times": {"this_property": ["r²SCAN single point with independent-particle optics (3 atoms, 1,125 k-points, 33 empty bands): 70 s on 4 vCPUs (AMD EPYC)."]}}